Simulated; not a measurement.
{"formula": "Cu3SnSeS3", "space_group": "Cm", "property": "Mössbauer parameters", "of": {"nucleus": "119Sn"}, "method": {"name": "r²SCAN", "program": "dft", "known_error": "In our tests its isomer shifts missed 27 measured ones by 0.12 mm/s on average, and its splittings were typically a quarter off, and too large for tin(II)."}, "notes": ["The parameters are for atoms at rest. Velocities are for the γ ray of 23.87 keV. The splitting has the sign of eQVzz, for the excited level's tabulated quadrupole moment Q of −132 mb (Stone, IAEA, INDC(NDS)-0833, 2021).", "The isomer shift is against CaSnO₃ or SnO₂, from the density at the nucleus by a straight line that is fitted to the measured shifts of 27 sites. How well it ranks similar crystals hasn't been tested.", "Spin–orbit coupling is left out, which can move the gradients at and beside Sn. In our tests it moved some heavy elements' by next to nothing, and Bi's in Bi₂Se₃ by over half."], "values": {"sites": {"Sn": {"isomer_shift_mm_per_s": 1.74, "quadrupole_splitting_mm_per_s": 0.09, "Vzz_1e21_V_per_m2": -1.0, "asymmetry": 0.41, "Vzz_axis": "towards a neighbouring Se"}}}, "structure": {"cell": {"a": 7.667, "b": 7.62, "c": 6.67, "beta": 125.04}, "sites": [["Cu", "2a", 0, 0, 0], ["Cu", "4b", -0.0004, 0.2628, 0.5228], ["Sn", "2a", 0.4893, 0, 0.0095], ["Se", "2a", 0.8959, 0, 0.279], ["S", "2a", 0.3612, 0, 0.2718], ["S", "4b", 0.3633, 0.262, 0.7484]], "relaxed_in": "r²SCAN", "starting_structure": "a calculated one from the Open Quantum Materials Database"}, "ground_state": {"method": "r²SCAN", "program": "dft", "energy_above_hull_meV_per_atom": 3, "magnetic_order": "none"}, "notes_on_the_results": {"notes": ["By Löwdin's projections, Sn's valence shell holds 1.28 s and 1.98 p electrons, of which the p orbital along the axis of Vzz holds 0.68 electrons, and the two across it 0.65 each on average. These counts move charge from anions to cations, so they compare only between sites with like neighbours, and to about 0.03 electron. In our tests an imbalance of under 0.2 electron followed the gradient poorly. In a few test crystals an s electron was worth about +3.6 mm/s of shift, and a p electron −0.4."]}, "run_times": {"this_property": ["r²SCAN single point with electric field gradients, 2 runs (8 atoms): 28 s (1,152 k-points) and 49 s (2,700 k-points) on 16 vCPUs (AMD EPYC).", "r²SCAN single point (8 atoms, 600 k-points): 22 s on 16 vCPUs (AMD EPYC).", "Together these used 26 vCPU-minutes."]}}